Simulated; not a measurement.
{"formula": "CsCdPO4", "space_group": "P2_1", "property": "Pockels effect", "method": {"name": "r²SCAN perturbation theory for χ⁽²⁾, the Raman tensors, the Born charges and the vibrations at Γ, in a clamped cell at 0 K and at low optical frequency", "program": "The DFT code, with our own scripts for combining those by Veithen, Gonze and Ghosez's formula", "known_error": "In our tests on ten bulk crystals with gaps over 1.5 eV in r²SCAN, a main entry was typically 16% from the measured one and 0.6 to 1.3 times it, but three or four times off against films of AlN and GaN, and other entries were rougher."}, "notes": ["r is in Voigt's notation, with x, y and z along a, b and c. Symmetry gives the entries that aren't listed, and all change sign in the inverted crystal.", "Each largest value is over all polarisations of the light and directions of the field. The field's sense, which isn't given, is the one that makes r positive, and its parts' signs follow that.", "A field E changes the refractive index n by −n³rE/2.", "The electrons' and the ions' parts are given for the six largest entries only.", "The remaining notes are on the crystal's structure and ground state.", "The gap in r²SCAN is typically 20 to 30% too narrow, by our tests."], "structure": {"cell": {"a": 9.136, "b": 5.669, "c": 9.546, "beta": 90.18}, "sites": [["Cs", "2a", 0.1807, 0, 0.4847], ["Cs", "2a", 0.3219, 0.9569, 0.9844], ["Cd", "2a", 0.0949, 0.4502, 0.1628], ["Cd", "2a", 0.4272, 0.5101, 0.6584], ["P", "2a", 0.1019, 0.4498, 0.8109], ["P", "2a", 0.4159, 0.4709, 0.3068], ["O", "2a", 0.0486, 0.0736, 0.1833], ["O", "2a", 0.079, 0.1863, 0.774], ["O", "2a", 0.1826, 0.4722, 0.9528], ["O", "2a", 0.1954, 0.5659, 0.6951], ["O", "2a", 0.2512, 0.5163, 0.3322], ["O", "2a", 0.4375, 0.2558, 0.2095], ["O", "2a", 0.4887, 0.6892, 0.2418], ["O", "2a", 0.4911, 0.3994, 0.4472]], "relaxed_in": "r²SCAN", "starting_structure": "a measured one from the Crystallography Open Database"}, "values": {"largest_r_pm_per_V": 1.12, "largest_n3r_pm_per_V": 5.07, "largest_n3r_over_the_permittivity_along_the_field_pm_per_V": 0.73, "of_the_largest_r": {"light_polarised": "at θ = 55° from z and φ = 129° from x", "field": "at θ = 69° from z and φ = 161° from x", "electrons_part_pm_per_V": 0.54, "ions_part_pm_per_V": 0.58, "clamped_permittivity_along_the_field": 7.0}, "r_pm_per_V": {"r52": 0.92, "r41": 0.79, "r61": -0.63, "r22": 0.48, "r43": -0.33, "r63": 0.24, "r32": 0.07, "r12": -0.03}, "electrons_parts_pm_per_V": {"r52": 0.34, "r41": 0.33, "r61": -0.37, "r22": 0.58, "r43": -0.05, "r63": 0.33}, "ions_parts_pm_per_V": {"r52": 0.58, "r41": 0.46, "r61": -0.27, "r22": -0.1, "r43": -0.28, "r63": -0.1}, "refractive_indices_for_light_polarised": {"at θ = 42° from z and φ = 0° from x": 1.637, "at θ = 48° from z and φ = 180° from x": 1.65, "along b": 1.66}}, "ground_state": {"method": "r²SCAN", "program": "dft", "energy_above_hull_meV_per_atom": 0, "magnetic_order": "none"}, "notes_on_the_results": {"notes": ["The electrons' response keeps r²SCAN's own gap, which is about 3.6 eV on its k-mesh, though a mesh can miss the band edges. The cell is clamped, as above its acoustic resonances, so the part that a piezoelectric strain adds is left out.", "An assumed error of 0.06 eV/Å² in the force constants could change the largest r by about 0.13 pm/V.", "The product n³r is largest for about the same light and field as r.", "The ratio of n³r to the clamped permittivity along the field is largest for about the same light and field as r."]}, "run_times": {"this_property": ["r²SCAN DFPT Raman tensors and χ⁽²⁾ with their ground state (28 atoms, 12 k-points, 36-point k-mesh for the density and further k-points of its own for the field's response): 5.0 min on 16 vCPUs (Intel Xeon).", "r²SCAN DFPT Γ-point phonons, permittivity and Born charges with their ground state (28 atoms, 24 k-points, further k-points of its own for the field's response): 3.0 min on 16 vCPUs (Intel Xeon).", "Together these used 2.1 vCPU-hours."]}}